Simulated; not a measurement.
{"formula": "RbAu3Tl4", "space_group": "P4/mmm", "property": "Mössbauer parameters", "of": {"nucleus": "197Au"}, "method": {"name": "r²SCAN", "program": "dft", "known_error": "Those of linear gold(I) were 11 to 38% too small, and those of square-planar gold(III) up to 1.9 mm/s off, most of all where the measured one is near zero."}, "notes": ["Spin–orbit coupling is left out, which can move the gradients at and beside Au and Tl. In our tests it moved some heavy elements' by next to nothing, and Bi's in Bi₂Se₃ by over half.", "The line was fitted to shifts from −1.47 to +2.45 mm/s, so one outside that range may be further off."], "caution": "Some of these results are doubtful; see the notes after them.", "structure": {"cell": {"a": 4.961, "c": 9.263}, "sites": [["Rb", "1a", 0, 0, 0], ["Au", "1b", 0, 0, 0.5], ["Au", "2h", 0.5, 0.5, 0.1485], ["Tl", "4i", 0, 0.5, 0.3201]], "relaxed_in": "r²SCAN", "starting_structure": "a calculated one from the Alexandria database"}, "values": {"sites": {"Au1": {"isomer_shift_mm_per_s": null, "quadrupole_splitting_mm_per_s": 0.41, "Vzz_1e21_V_per_m2": 3.85, "asymmetry": 0, "Vzz_axis": "along c"}, "Au2": {"isomer_shift_mm_per_s": null, "quadrupole_splitting_mm_per_s": -1.0, "Vzz_1e21_V_per_m2": -9.39, "asymmetry": 0, "Vzz_axis": "along c (towards a neighbouring Au)"}}}, "ground_state": {"method": "r²SCAN", "program": "dft", "energy_above_hull_meV_per_atom": 15, "magnetic_order": "none"}, "notes_on_the_results": {"notes": ["The parameters are for atoms at rest. Velocities are for the γ ray of 77.3 keV. The splitting has the sign of eQVzz, for the ground level's tabulated quadrupole moment Q of +547 mb (Stone, IAEA, INDC(NDS)-0833, 2021). A site's number counts its element's sites in the structure's order.", "At Au1 the isomer shift comes out as +3.99 mm/s.", "At Au1, a coarser mesh of k-points changes the quadrupole splitting by 0.07 mm/s.", "At Au2 the isomer shift comes out as +4.28 mm/s.", "By Löwdin's projections in the DFT code, Au1's d orbitals hold 9.65 electrons, and dxy + dx²−y² − (dxz + dyz)/2 − dz² is −0.02, with z along the axis of Vzz; Au2's d orbitals hold 9.76 electrons, and dxy + dx²−y² − (dxz + dyz)/2 − dz² is 0.00, with z along the axis of Vzz. These counts move charge from anions to cations, so they compare only between sites with like neighbours, and to about 0.03 electron. A positive imbalance makes Vzz more positive, but uneven p orbitals, which aren't counted, often outweigh it.", "The isomer shift is against a source in Pt, from the density at the nucleus by a straight line that is fitted to the measured shifts of 12 sites. It misses those by nearly a fifth of their range, so the shift isn't given as a value."]}, "run_times": {"this_property": ["r²SCAN single point with electric field gradients (8 atoms, 1,728 k-points): 55 s on 4 vCPUs (Intel Xeon).", "r²SCAN single point with electric field gradients on a coarser k-mesh as a check (8 atoms, 810 k-points): 48 s on 4 vCPUs (Intel Xeon).", "r²SCAN single point (8 atoms, 384 k-points): 30 s on 4 vCPUs (Intel Xeon).", "Together these used 8.9 vCPU-minutes."]}}